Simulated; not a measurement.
{"formula": "MnCr3(PO4)6", "space_group": "P1", "property": "band gap and magnetic moments under pressure", "method": {"name": "r²SCAN+U (U = 1.7 eV on Mn and 1 eV on Cr), from cells of slightly less and more volume with the shape and atoms relaxed, at 0 K", "program": "dft", "known_error": "In our tests of r²SCAN on nine mostly stiff crystals without moments, the gap's dE/d ln V was on average 1.0 eV from the measured one and its dE/dP 7 meV per GPa, though a soft crystal's error per GPa can be many times that, and those tests say nothing of a magnet's slopes."}, "notes": ["The remaining notes are on the crystal's structure and ground state.", "In our tests on oxides, the gap in r²SCAN with a U missed measured ones by 0.5 eV on average, and was about as often too wide as too narrow.", "r²SCAN+U can choose the wrong magnetic order, or give one to a crystal that really has none.", "With a U, an order of the d orbitals can distort a crystal far more than it really does."], "caution": "The crystal's structure or ground state is in some doubt; see the notes after the results.", "structure": {"cell": {"a": 8.146, "b": 8.161, "c": 8.529, "alpha": 118.24, "beta": 90.29, "gamma": 119.82}, "sites": [["Mn", "1a", 0, 0, 0], ["Cr", "1a", 0.2133, 0.4328, 0.6466], ["Cr", "1a", 0.4924, 0.9855, 0.4815], ["Cr", "1a", 0.7077, 0.4198, 0.1285], ["P", "1a", 0.105, 0.4874, 0.306], ["P", "1a", 0.3211, 0.2076, 0.8128], ["P", "1a", 0.3801, 0.2056, 0.3112], ["P", "1a", 0.6044, 0.9268, 0.8165], ["P", "1a", 0.82, 0.9284, 0.3096], ["P", "1a", 0.8859, 0.4938, 0.8172], ["O", "1a", 0.0919, 0.5456, 0.7903], ["O", "1a", 0.1298, 0.3134, 0.1479], ["O", "1a", 0.1634, 0.5175, 0.4926], ["O", "1a", 0.1742, 0.0368, 0.8545], ["O", "1a", 0.1802, 0.0166, 0.1541], ["O", "1a", 0.245, 0.3375, 0.7961], ["O", "1a", 0.2507, 0.7111, 0.3258], ["O", "1a", 0.3452, 0.076, 0.625], ["O", "1a", 0.3487, 0.3335, 0.4964], ["O", "1a", 0.4584, 0.7028, 0.7982], ["O", "1a", 0.4613, 0.0825, 0.3359], ["O", "1a", 0.5283, 0.3888, 0.9639], ["O", "1a", 0.5308, 0.3776, 0.2732], ["O", "1a", 0.5421, 0.8995, 0.6291], ["O", "1a", 0.5789, 0.1007, 0.9711], ["O", "1a", 0.6123, 0.8701, 0.3248], ["O", "1a", 0.7291, 0.2756, 0.6353], ["O", "1a", 0.8147, 0.9829, 0.8449], ["O", "1a", 0.8318, 0.9621, 0.1467], ["O", "1a", 0.8346, 0.7364, 0.2773], ["O", "1a", 0.8682, 0.6812, 0.8431], ["O", "1a", 0.8827, 0.4647, 0.9804], ["O", "1a", 0.8918, 0.4261, 0.2678], ["O", "1a", 0.9768, 0.1424, 0.4951]], "relaxed_in": "r²SCAN+U (U = 1.7 eV on Mn and 1 eV on Cr)", "starting_structure": "a calculated one from the Alexandria database"}, "values": {"gap_slope_with_pressure_meV_per_GPa": 26.1, "gap_slope_with_log_volume_eV": -1.72, "least_direct_gap_slope_with_log_volume_eV": -1.77, "log_moment_slope_with_log_volume": 0.73, "hydrostatic_bulk_modulus_GPa": 65.8}, "ground_state": {"method": "r²SCAN+U", "program": "dft", "energy_above_hull_meV_per_atom": 73, "band_gap_eV": 0.16, "magnetic_order": "ferromagnetic"}, "notes_on_the_results": {"notes": ["With 1% less and more volume (steps of 0.01 in ln V), and the shape and atoms relaxed, in the same magnetic order, the pressure changes by +0.67 and −0.64 GPa, which is a bulk modulus of 65.8 GPa. Each 1% of volume changes a by 0.30%, b by 0.32% and c by 0.39%, and the angles too.", "The r²SCAN+U gap changes by +16 meV when squeezed and by −18 meV when stretched, so dE/d ln V is −1.72 eV and dE/dP is 26.1 meV per GPa.", "The least direct gap changes by +17 meV when squeezed and by −18 meV when stretched, so its dE/d ln V is −1.77 eV and its dE/dP is 26.9 meV per GPa.", "The integral of the spin density's size, which is 0.31 μB per atom, changes by −0.70% when squeezed and by +0.77% when stretched, so d ln m/d ln V is 0.73. The net moment doesn't change.", "The remaining notes are on the crystal's structure and ground state.", "The crystal's relaxation began in space group R3 with 34 atoms in the primitive cell, and didn't keep that symmetry."]}, "run_times": {"this_property": ["r²SCAN+U relaxation in a fixed cell, 11 runs (34 atoms, 120 k-points, spin-polarised): from 2.1 min (1 step) to 11 min (11 steps) on 16 vCPUs (AMD EPYC), summing to 71 min.", "r²SCAN+U single point with band energies, 3 runs (34 atoms, 120 k-points, spin-polarised): from 2.9 min (bands at 234 k-points) to 3.6 min (bands at 235 k-points) on 16 vCPUs (AMD EPYC), summing to 9.6 min.", "Together these used 22 vCPU-hours."]}}